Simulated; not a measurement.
{"formula": "BaAu2AsSe4", "space_group": "I222", "property": "plasma frequency and Fermi velocity", "method": {"name": "r²SCAN+rVV10", "program": "The DFT code and BoltzTraP2 26.3.1", "known_error": "In our tests on 28 metals, its plasma frequencies missed the measured ones by 13% in the median and were mostly too high, most of all in the magnets Fe and FeSn, at 1.7 and 2.6 times the measured."}, "notes": ["BoltzTraP2 interpolated the bands from 171 irreducible k-points. The sums over the Fermi surface are at 300 K, without spin–orbit coupling. The plasma frequency is Drude's, unscreened. All electrons are taken to have one mean free path λ, which isn't calculated. Correlations that make electrons heavier are left out."], "structure": {"cell": {"a": 6.583, "b": 7.983, "c": 8.393}, "sites": [["Ba", "2a", 0, 0, 0], ["Au", "4j", 0, 0.5, 0.1759], ["As", "2c", 0, 0, 0.5], ["Se", "8k", 0.2035, 0.1861, 0.3241]], "relaxed_in": "r²SCAN+rVV10", "starting_structure": "a calculated one from the Alexandria database"}, "values": {"plasma_frequency_eV": 1.69, "rms_fermi_velocity_1e5_m_per_s": 2.64, "resistivity_times_mean_free_path_1e-16_ohm_m2": 48.5, "lowest_plasma_frequency_eV": 1.41, "highest_plasma_frequency_eV": 2.02, "resistivity_times_mean_free_path_along_best_axis_1e-16_ohm_m2": 33.1, "resistivity_times_mean_free_path_along_worst_axis_1e-16_ohm_m2": 63.3}, "ground_state": {"method": "r²SCAN+rVV10", "program": "dft", "energy_above_hull_meV_per_atom": 120, "magnetic_order": "none"}, "notes_on_the_results": {"notes": ["The plasma frequency is 2.02 eV along b, 1.59 along a and 1.41 along c, with a root mean square of 1.69. On their own k-mesh, these sums have 0.43 states per eV and atom at the Fermi level.", "The resistivity times λ is 33.1 × 10⁻¹⁶ Ω m² along b, 62.9 along a and 63.3 along c, with a harmonic mean of 48.5."]}, "run_times": {"this_property": ["r²SCAN+rVV10 single point with band energies, 3 runs (8 atoms, 6×6×6 k-mesh): from 10 s (bands at 59 k-points) to 38 s (bands at 320 k-points) on 16 vCPUs, summing to 65 s.", "BoltzTraP2, band interpolation and Boltzmann transport, 2 runs (8 atoms, 2 bands): 2 s (59 irreducible k-points) and 2 s (171 irreducible k-points) on 4 vCPUs (AMD EPYC).", "Together these used 18 vCPU-minutes."]}}